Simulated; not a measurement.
{"formula": "Ca2Ti2SnO8", "space_group": "C2/m", "property": "lattice thermal conductivity", "of": {"temperature_K": 600}, "method": {"name": "the phonons' Boltzmann equation by relaxation times, with three-phonon and isotope scattering, and wave-like tunnelling between branches, on forces from r²SCAN", "program": "The DFT code and phono3py 4.13, with our own scripts for the force constants", "known_error": "In our tests near 300 K, some in PBEsol, crystals that were too anharmonic for this method or had imaginary modes came out at 0.3 to 4 times the measured value."}, "notes": ["The crystal is taken as perfectly ordered, and any mixing of its elements on one kind of site, as in a solid solution, would usually lower the conductivity, and greatly if their masses differ widely.", "Wavevectors q are in the reciprocal axes of the conventional cell.", "The values leave out spin–orbit coupling.", "The remaining notes are on the crystal's structure and ground state.", "In a wide-gap oxide of Ti, V, Nb, Ta, Mo or W, the gap in r²SCAN is typically 0 to 15% below the measured edge of absorption, by our tests."], "caution": "Some of these results are doubtful; see the notes after them.", "values": {"conductivity_W_per_m_K": null}, "structure": {"cell": {"a": 11.261, "b": 6.097, "c": 5.239, "beta": 111.3}, "sites": [["Ca", "4i", 0.2757, 0, 0.3326], ["Ti", "4g", 0, 0.269, 0], ["Sn", "2c", 0, 0, 0.5], ["O", "4i", 0.1008, 0, 0.9163], ["O", "4i", 0.3989, 0, 0.0527], ["O", "8j", 0.1064, 0.2267, 0.3835]], "relaxed_in": "r²SCAN", "starting_structure": "a calculated one from the Open Quantum Materials Database"}, "ground_state": {"method": "r²SCAN", "program": "dft", "energy_above_hull_meV_per_atom": 41, "magnetic_order": "none"}, "notes_on_the_results": {"notes": ["The conductivity isn't settled, since the fitted force constants give imaginary phonons, among them one of 16i cm⁻¹ at q = (1/2, 0, 0) (in the Brillouin zone of C2/m), with 59% of its kinetic energy on Ti, 17% on O, 13% on Sn and 11% on Ca, so the crystal may be unstable at 0 K in this method, though the error from the fit or the k-points can be as large in a soft mode.", "With the imaginary modes simply left out, phono3py gives 2.4 W/(m K) at 600 K, as a mean over directions, with principal values from 2.0 to 2.7. That is by relaxation times and tunnelling, and without four-phonon scattering. It may be far off, and counts as no value. In our test in DFT, five real crystals with modes of up to 110i cm⁻¹ came out at 0.3 to 1.9 times their measured conductivities.", "A separate calculation of its harmonic spectrum, by frozen waves, found no imaginary mode at its own wavevectors."]}, "run_times": {"this_property": ["Drawing of randomly displaced supercells: 3 s on 4 vCPUs (AMD EPYC).", "r²SCAN single point, 64 runs: from 11 s (39 atoms, 4 k-points) to 29 s (65 atoms, 4 k-points) on 4 vCPUs (AMD EPYC), summing to 21 min.", "r²SCAN single point, 48 runs: from 7 s (52 atoms, 2×2×2 k-mesh) to 17 s (65 atoms, 12 k-points) on 16 vCPUs (AMD EPYC), summing to 8.1 min.", "r²SCAN DFPT permittivity and Born charges with their ground state (13 atoms, 60 k-points, further k-points of its own for the field's response): 13 s on 16 vCPUs (AMD EPYC).", "phono3py, harmonic phonons, after a fit of force constants to given forces (13 atoms, 630 q-points): 88 s on 16 vCPUs (AMD EPYC).", "phono3py, phonon Boltzmann transport by relaxation times with three-phonon scattering, after a fit of force constants to given forces (13 atoms, 630 q-points): 4.9 min on 16 vCPUs (AMD EPYC).", "Together these used 5.3 vCPU-hours."]}}